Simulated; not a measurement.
{"title": "Co-reactant's ligand exchange, on α-cristobalite SiO₂(101) with 4.9 single silanols per nm²: first ZrCp(NMe₂)₃ binds at O–H and loses NMe₂ as HNMe₂; and in this step H₂O replaces the grafted group's NMe₂ with OH, releasing HNMe₂", "sort": "co-reactant's ligand exchange", "process": "Steps of this sort occur in a co-reactant's half-cycle of atomic layer deposition. These molecules and this surface are one of many combinations that were calculated for comparison, and need not be a working process.", "equation": "O–Zr(C₅H₅)(NMe₂)₂* + H₂O → O–Zr(C₅H₅)(NMe₂)(OH)* + HNMe₂", "notation": "A star marks what is bound to the surface. The atoms before a grafted atom count the surface's hydrogens that its ligands have taken, and it may be bonded to more. Cp is cyclopentadienyl and NMe₂ is dimethylamido.", "surface": "α-cristobalite SiO₂(101) with 4.9 single silanols per nm², carrying the product of O–H* + ZrCp(NMe₂)₃ → O–Zr(C₅H₅)(NMe₂)₂* + HNMe₂. Its Zr atom is bonded to one O of the face's own", "molecules": ["ZrCp(NMe₂)₃, (cyclopentadienyl)tris(dimethylamido)zirconium", "H₂O, water", "HNMe₂, dimethylamine"], "series": [{"series": "on several surfaces: first ZrCp(NMe₂)₃ binds at X–H and loses NMe₂ as HNMe₂; and in this step H₂O replaces the grafted group's NMe₂ with OH, releasing HNMe₂", "what_changes": "the surface", "here": "α-cristobalite SiO₂(101) with 4.9 single silanols per nm²"}, {"series": "on α-cristobalite SiO₂(101) with 4.9 single silanols per nm²: first M(C₅H₅)(NMe₂)₃ binds at O–H and loses NMe₂ as HNMe₂; and in this step H₂O replaces the grafted group's NMe₂ with OH, releasing HNMe₂", "what_changes": "the central atom M", "here": "Zr"}, {"series": "on α-cristobalite SiO₂(101) with 4.9 single silanols per nm²: first a precursor of Zr binds at O–H and loses NMe₂ as HNMe₂; and in this step H₂O replaces the grafted group's NMe₂ with OH, releasing HNMe₂", "what_changes": "the rest of the precursor", "here": "ZrCp(NMe₂)₃"}, {"series": "on α-cristobalite SiO₂(101) with 4.9 single silanols per nm²: first ZrCp(NMe₂)₃ binds at O–H and loses NMe₂ as HNMe₂; and in this step H₂O replaces the grafted group's L with OH, releasing HL", "what_changes": "which ligand L reacts", "here": "NMe₂"}, {"series": "on α-cristobalite SiO₂(101) with 4.9 single silanols per nm²: first ZrCp(NMe₂)₃ binds at O–H and loses NMe₂ as HNMe₂; and in this step HY replaces the grafted group's NMe₂ with Y, releasing HNMe₂", "what_changes": "the molecule HY", "here": "H₂O"}, {"series": "on α-cristobalite SiO₂(101) with 4.9 single silanols per nm²: first ZrCp(NMe₂)₃ binds at O–H and loses NMe₂ as HNMe₂; and in this step H₂O replaces the grafted group's NMe₂ with OH, releasing HNMe₂, with or without a helper, whose own adsorption counts in energies from the gas", "what_changes": "the helping molecule", "here": "none"}, {"series": "on α-cristobalite SiO₂(101) with 4.9 single silanols per nm²: H₂O replaces one NMe₂ of grafted ZrCp(NMe₂)₃ after another", "what_changes": "the number of ligands already replaced", "here": 0}], "method": {"slab": "The slab was cut from the bulk crystal, with two sheets of tetrahedra. Its lowest layers are held at the bulk's places, and their cut bonds are capped with H. Its top was annealed with the learned potential PET-MAD-S 1.6, and r²SCAN+rVV10 then chose among several forms. The cell has r²SCAN+rVV10's own lattice constants. For this record DFT relaxed all but the 40 held atoms of the slab's 140 (ZrSi₃₂C₉H₃₂N₂O₆₄), in a periodic cell of 12.86 by 12.86 Å at 99° (1.63 nm²) that is 25 Å high.", "dft": "Plane-wave PAW DFT in our DFT code, with a cutoff of 540 eV (around which the plane waves fade out), the Γ point alone, Gaussian smearing of 0.01 eV and a dipole correction. Each gas is one molecule in a box, at the same cutoff. Structures were converged on r²SCAN+rVV10's own forces, to 0.03 eV/Å unless a doubt says otherwise, by our optimiser, in which a learned potential only chooses the next point. Each energy is then a single point with a search for lower electronic states, magnetic ones included. The values in HSE06-D3(BJ), rev-vdW-DF2, RPBE and ωB97M-V are such single points on r²SCAN+rVV10's structures, and not those methods' own minima or saddles. RPBE has no dispersion term, so can put a state that dispersion binds, as it does a large adsorbed molecule, far too high.", "search": "Paths were searched with the potential PET-MAD (PET-MAD-S 1.6, learned from r²SCAN without spin), with D3(BJ) added. From 6 choices of reacting atoms it relaxed 262 poses with the bonds half made, tried to climb from 33 of them to saddles, and drove the bonds from 20 other starts, and found 39 paths, repeats included. The choices were of these sorts: at the grafted Zr, with the molecule's hydrogen going straight to the NMe₂; at the grafted Zr, with the molecule's proton passed on by an OH bonded to one Si. A second learned potential made 160 further searches for saddles and relaxed 200 poses of the adsorbed gas. 2 of the lowest paths were then tried in DFT. The record gives one that runs downhill from the gas if there is one, and otherwise the lowest, preferring those without side reactions. Each saddle has a negative curvature in DFT, and was followed down on both sides. A lower path, or another reaction altogether, may exist. Any barrier between the gas and the path's start wasn't searched for in DFT.", "zero_point_terms": "They are harmonic, from the vibrations of 16 atoms at and around the reacting bonds, with all the others held. Each is for r²SCAN+rVV10's own states, and needn't suit a method whose value is between others.", "warnings": "The optimiser's points go through the program's interface for dynamics, which can warn of a trajectory's energy whenever the search jumps to an unrelated structure. A real change of electronic state at a given structure shows against its single point, and is then listed as a doubt."}, "known_errors": ["This sort of step missed our check against measurements. Against 4 measured apparent activation energies, of silanes with silica's OH and of water with Al–CH₃, with zero-point terms added, r²SCAN+rVV10 was off by 0.27 eV on average (31% of their mean size), and too low in 2. On the same structures the error was 0.26 eV (30%) in HSE06-D3(BJ), 0.28 eV (33%) in rev-vdW-DF2, 0.48 eV (56%) in RPBE. Of 5 differences over 0.3 eV between those cases, r²SCAN+rVV10 had the right sign in 3, and was off by 0.45 eV (55%) on average. One reference was measured in supercritical CO₂, and one is our slope through two measured rates. No barrier of a metal precursor, or on a nitride, was checked. As a rough test of energies, one molecule's ligand exchanges in r²SCAN+rVV10 released this share of a whole cycle's measured heat, which includes the film's condensation: 72% for Al₂O₃.", "In 97 random steps of this kind, searched with one potential, a second search with twice the tries found a path more than 0.1 eV lower, or one with no barrier, in 16, where barriers averaged 0.9 eV. Three slower ones hadn't ended, and neither search can find a mechanism that wasn't among its routes.", "On our structures, mostly of non-metals, VASP's single points repeated 133 of r²SCAN+rVV10's barriers to 0.008 eV on average (1% of their mean size), and 159 reaction energies to 0.012 eV (1%). A finer k-mesh moved such values by under 0.01 eV on average (under 1%), and by 0.17 eV at most.", "Energies are electronic ones, extrapolated to no smearing, with no zero-point, thermal or entropy terms and no spin–orbit coupling. They hold for this slab and coverage, and the slab's size wasn't varied for this case."], "doubts": ["Some of these results are doubtful; see the notes after them."], "reacting_bonds": {"site_and_mechanism": "at the grafted Zr, with the molecule's proton passed on by an OH bonded to one Si", "bonds_to_form": ["Zr112–O141", "H142–O105", "H102–N124"], "bonds_to_break": ["O141–H142", "O105–H102"], "bonds_free_to_break_or_stay": ["Zr112–N124"]}, "outcome": "One saddle was found on the path. The path's largest rise is from the path's end to the products apart.", "values": [{"quantity": "barrier", "definition": "The energy of the saddle less that of the adsorbed complex. The path itself starts 0.21 eV above the latter, and no barrier between those two was calculated.", "eV": {"r²SCAN+rVV10": 0.22, "HSE06-D3(BJ)": 0.36, "rev-vdW-DF2": 0.32, "RPBE": 0.65, "ωB97M-V": 0.25}, "agreement": "The slab's 4 methods with dispersion span 0.14 eV, or 64% of r²SCAN+rVV10's value.", "zero_point_term_to_add_eV": {"r²SCAN+rVV10": -0.05}}, {"quantity": "saddle's energy from the gas", "definition": "The energy of the saddle less that of the reactants apart. It's negative where the saddle lies below the gas's level.", "eV": {"r²SCAN+rVV10": -0.5, "HSE06-D3(BJ)": -0.34, "rev-vdW-DF2": -0.33, "RPBE": 0.37, "ωB97M-V": -0.41}, "agreement": "The slab's 4 methods with dispersion agree on the sign, and span 0.17 eV, or 34% of r²SCAN+rVV10's value. RPBE, without dispersion, has the opposite sign to r²SCAN+rVV10.", "zero_point_term_to_add_eV": {"r²SCAN+rVV10": 0.07}}, {"quantity": "reverse barrier", "definition": "The energy of the saddle less that of the path's end.", "eV": {"r²SCAN+rVV10": 0.52, "HSE06-D3(BJ)": 0.57, "rev-vdW-DF2": 0.51, "RPBE": 0.67, "ωB97M-V": 0.64}, "agreement": "The slab's 4 methods with dispersion span 0.13 eV, or 25% of r²SCAN+rVV10's value.", "zero_point_term_to_add_eV": {"r²SCAN+rVV10": -0.11}}, {"quantity": "largest rise", "definition": "Each method's own largest rise from one state to a later one, between the reactants and the products, among the states that it calculated. In r²SCAN+rVV10 it's from the path's end to the products apart.", "eV": {"r²SCAN+rVV10": 0.41, "HSE06-D3(BJ)": 0.36, "rev-vdW-DF2": 0.32, "RPBE": 0.65, "ωB97M-V": 0.4}, "agreement": "The slab's 4 methods with dispersion span 0.09 eV, or 22% of r²SCAN+rVV10's value.", "zero_point_term_to_add_eV": {"r²SCAN+rVV10": -0.1}}, {"quantity": "adsorption energy", "definition": "The energy of the adsorbed complex less that of the reactants apart. It's negative where the gas binds, before it reacts. Only places near the reacting sites were searched.", "eV": {"r²SCAN+rVV10": -0.72, "HSE06-D3(BJ)": -0.69, "rev-vdW-DF2": -0.66, "RPBE": -0.28, "ωB97M-V": -0.65}, "agreement": "The slab's 4 methods with dispersion agree on the sign, and span 0.07 eV, or 10% of r²SCAN+rVV10's value. RPBE, without dispersion, has the same sign as r²SCAN+rVV10.", "zero_point_term_to_add_eV": {"r²SCAN+rVV10": 0.12}}, {"quantity": "reaction energy", "definition": "The energy of the products apart less that of the reactants apart. It's negative where the step releases energy. The surface after was relaxed from this path's end, and may not be in its lowest form.", "eV": {"r²SCAN+rVV10": -0.61, "HSE06-D3(BJ)": -0.62, "rev-vdW-DF2": -0.58, "RPBE": -0.93, "ωB97M-V": -0.65}, "agreement": "The slab's 4 methods with dispersion agree on the sign, and span 0.07 eV, or 11% of r²SCAN+rVV10's value. RPBE, without dispersion, has the same sign as r²SCAN+rVV10.", "zero_point_term_to_add_eV": {"r²SCAN+rVV10": 0.08}}, {"quantity": "reaction energy before anything leaves", "definition": "The energy of the path's end less that of the reactants apart.", "eV": {"r²SCAN+rVV10": -1.02, "HSE06-D3(BJ)": -0.9, "rev-vdW-DF2": -0.85, "RPBE": -0.3, "ωB97M-V": -1.04}, "agreement": "The slab's 4 methods with dispersion agree on the sign, and span 0.19 eV, or 19% of r²SCAN+rVV10's value. RPBE, without dispersion, has the same sign as r²SCAN+rVV10.", "zero_point_term_to_add_eV": {"r²SCAN+rVV10": 0.18}}, {"quantity": "desorption energy of what leaves", "definition": "The energy of the products apart less that of the path's end. It includes the surface's relaxation afterwards, and no barrier to it was searched for.", "eV": {"r²SCAN+rVV10": 0.41, "HSE06-D3(BJ)": 0.28, "rev-vdW-DF2": 0.27, "RPBE": -0.63, "ωB97M-V": 0.4}, "agreement": "The slab's 4 methods with dispersion agree on the sign, and span 0.14 eV, or 34% of r²SCAN+rVV10's value. RPBE, without dispersion, has the opposite sign to r²SCAN+rVV10.", "zero_point_term_to_add_eV": {"r²SCAN+rVV10": -0.1}}], "notes": ["A separate search over sites and conformers found no product of this equation alone that lies more than 0.05 eV below this path's.", "No rate is given, since the barrier or the vibrations that were calculated don't support one."], "states": {"about": "All of these are r²SCAN+rVV10's, unless a key names another method. An atom's number is its place in the cell, and a bonded neighbour is any atom within about 1.3 times the sum of the covalent radii, which at a saddle can be a mere contact. Energies count from the surface before the step, with any arriving gas far away. An imaginary wavenumber is from DFT's curvature along a direction that the optimiser's model gave, so its size is a lower limit. Stiff vibrations are the harmonic ones above 1300 cm⁻¹, of the atoms around the reacting bonds alone. A slab's gap and edges are those of the whole thin slab at its k-points, surface states and underside included, so they aren't the material's own. Where a molecule has no bound empty level, its LUMO is a state of its box. The dipole is the whole cell's, and is positive where its positive end is on top.", "in_order": [{"state": "the surface before the step", "is": "a minimum", "lengths_Å": {"H102–N124": 4.72, "O105–H102": 0.97, "Zr112–N124": 2.13}, "bonded_neighbours_Å": {"H102": "O105 0.97", "O105": "H102 0.97, Si81 1.63", "Zr112": "O98 2.00, N133 2.02, N124 2.13, C114 2.51, C113 2.51, C115 2.53, C117 2.54, C116 2.55, C132 2.77", "N124": "C123 1.46, C125 1.46, Zr112 2.13"}, "bader_charges_e": {"H102": 0.62, "O105": -1.45, "Zr112": 2.36, "N124": -1.25}, "gap_eV": {"r²SCAN+rVV10": 4.06, "HSE06-D3(BJ)": 4.98}, "band_edges_from_the_vacuum_eV": {"r²SCAN+rVV10": {"highest_filled": -5.36, "lowest_empty": -1.3}, "HSE06-D3(BJ)": {"highest_filled": -5.95, "lowest_empty": -0.97}}, "dipole_e_Å": 0.51}, {"state": "the arriving gas", "is": "a molecule of H₂O", "lengths_Å": {"O141–H142": 0.96}, "stiff_vibrations_per_cm": [1642, 3811, 3913], "bonded_neighbours_Å": {"O141": "H142 0.96, H143 0.96", "H142": "O141 0.96"}, "bader_charges_e": {"O141": -1.13, "H142": 0.57}, "homo_lumo_gap_eV": {"r²SCAN+rVV10": 7.22, "HSE06-D3(BJ)": 7.97}}, {"state": "the adsorbed complex", "is": "a minimum off the path, the lowest that was found with the gas whole, which may lie at another site", "energy_eV": -0.72, "lengths_Å": {"O141–H142": 0.98, "O141–H101": 1.77, "H142–O107": 1.78}, "bonded_neighbours_Å": {"H101": "O97 0.97", "O107": "H110 0.97, Si83 1.65", "O141": "H143 0.96, H142 0.98", "H142": "O141 0.98"}, "bader_charges_e": {"H101": 0.65, "O107": -1.45, "O141": -1.21, "H142": 0.64, "sum over the atoms from the gas": 0.02}, "gap_eV": {"r²SCAN+rVV10": 4.03, "HSE06-D3(BJ)": 4.9}, "dipole_e_Å": 0.72}, {"state": "the path's start", "is": "a minimum", "energy_eV": -0.5, "lengths_Å": {"Zr112–O141": 2.31, "H142–O105": 1.6, "H102–N124": 1.53, "O141–H142": 0.99, "O105–H102": 1.05, "Zr112–N124": 2.18}}, {"state": "the saddle", "is": "a saddle", "energy_eV": -0.5, "lengths_Å": {"Zr112–O141": 2.3, "H142–O105": 1.58, "H102–N124": 1.48, "O141–H142": 1.0, "O105–H102": 1.08, "Zr112–N124": 2.19}, "angles_deg": {"H142–O141–Zr112": 112, "N124–Zr112–O141": 77, "O141–H142–O105": 153, "H102–O105–H142": 80, "O105–H102–N124": 172, "Zr112–N124–H102": 98}, "imaginary_wavenumber_per_cm": 42, "bonded_neighbours_Å": {"H102": "O105 1.08", "O105": "H102 1.08, Si81 1.60", "Zr112": "O98 1.99, O141 2.30, N133 2.15, N124 2.19, C115 2.54, C114 2.54, C116 2.56, C113 2.57, C117 2.59", "N124": "C125 1.47, C123 1.47, Zr112 2.19", "O141": "H143 0.97, H142 1.00, Zr112 2.30", "H142": "O141 1.00"}, "bader_charges_e": {"H102": 0.6, "O105": -1.5, "Zr112": 2.48, "N124": -1.24, "O141": -1.29, "H142": 0.65}, "gap_eV": {"r²SCAN+rVV10": 3.26, "HSE06-D3(BJ)": 4.26}, "dipole_e_Å": 0.53}, {"state": "the path's end", "is": "a minimum", "energy_eV": -1.02, "lengths_Å": {"Zr112–O141": 2.08, "H142–O105": 1.01, "H102–N124": 1.02, "O141–H142": 1.51, "O105–H102": 2.06, "Zr112–N124": 2.49}, "bonded_neighbours_Å": {"H102": "N124 1.02", "O105": "H142 1.01, Si81 1.60", "Zr112": "O98 1.98, O141 2.08, N133 2.16, N124 2.49, C114 2.52, C115 2.53, C113 2.54, C116 2.55, C117 2.57", "N124": "H102 1.02, C123 1.47, C125 1.48, Zr112 2.49", "O141": "H143 0.97, Zr112 2.08", "H142": "O105 1.01"}, "bader_charges_e": {"H102": 0.43, "O105": -1.52, "Zr112": 2.47, "N124": -1.11, "O141": -1.28, "H142": 0.65}, "gap_eV": {"r²SCAN+rVV10": 3.44, "HSE06-D3(BJ)": 4.42}, "dipole_e_Å": 0.71}, {"state": "the surface after the step", "is": "a minimum", "lengths_Å": {"Zr112–O141": 1.97, "H142–O105": 0.98, "O141–H142": 1.7}, "stiff_vibrations_per_cm": [3361, 3673], "bonded_neighbours_Å": {"O105": "H142 0.98, Si81 1.60", "Zr112": "O141 1.97, O98 2.00, N133 2.05, C114 2.53, C115 2.53, C116 2.54, C113 2.54, C117 2.55", "O141": "H143 0.97, Zr112 1.97", "H142": "O105 0.98"}, "bader_charges_e": {"O105": -1.5, "Zr112": 2.44, "O141": -1.27, "H142": 0.65}, "gap_eV": {"r²SCAN+rVV10": 4.05, "HSE06-D3(BJ)": 4.96}, "band_edges_from_the_vacuum_eV": {"r²SCAN+rVV10": {"highest_filled": -5.42, "lowest_empty": -1.38}, "HSE06-D3(BJ)": {"highest_filled": -6.0, "lowest_empty": -1.04}}, "dipole_e_Å": 0.4}, {"state": "the leaving gas", "is": "a molecule of C₂H₇N", "lengths_Å": {"H102–N124": 1.01}, "bonded_neighbours_Å": {"H102": "N124 1.01", "N124": "H102 1.01, C125 1.45, C123 1.45"}, "bader_charges_e": {"H102": 0.34, "N124": -1.03}, "homo_lumo_gap_eV": {"r²SCAN+rVV10": 5.15, "HSE06-D3(BJ)": 5.6}}]}, "structures": {"about": "Positions in Å of the reacting groups and the atoms that hold them, with the vacuum along +z. The slab is periodic in its plane, so two bonded atoms may be printed a cell apart. The minima and saddles are r²SCAN+rVV10's.", "the path's start": "Si81 5.15 12.36 12.79; H102 4.45 12.01 15.02; O105 5.05 11.66 14.23; Zr112 1.87 11.16 15.85; C123 4.60 11.85 17.28; N124 3.65 12.35 16.29; C125 3.82 13.79 16.13; H126 5.63 12.10 17.00; H127 4.42 12.30 18.27; H128 4.54 10.77 17.38; H129 3.72 14.32 17.09; H130 4.82 14.02 15.75; H131 3.09 14.20 15.44; O141 3.58 9.80 15.10; H142 4.27 10.31 14.60; H143 3.72 8.88 14.86", "the saddle": "Si81 5.15 12.36 12.80; H102 4.44 12.01 15.05; O105 5.05 11.66 14.24; Zr112 1.87 11.14 15.84; C123 4.61 11.82 17.28; N124 3.67 12.33 16.28; C125 3.83 13.78 16.16; H126 5.64 12.08 17.01; H127 4.41 12.25 18.27; H128 4.55 10.74 17.35; H129 3.72 14.29 17.12; H130 4.84 14.02 15.78; H131 3.11 14.20 15.46; O141 3.59 9.81 15.08; H142 4.28 10.33 14.59; H143 3.74 8.88 14.84", "the path's end": "Si81 5.18 12.30 12.81; H102 4.29 11.78 16.14; O105 5.18 11.67 14.28; Zr112 1.71 10.93 15.79; C123 4.02 12.00 18.11; N124 3.60 12.26 16.72; C125 3.75 13.68 16.35; H126 5.01 12.43 18.31; H127 3.31 12.43 18.81; H128 4.06 10.92 18.27; H129 3.05 14.30 16.90; H130 4.77 14.02 16.56; H131 3.57 13.79 15.28; O141 3.53 10.07 15.27; H142 4.53 10.93 14.54; H143 3.65 9.19 14.91"}, "notes_on_the_results": {"doubts": ["One of the potential's lowest adsorbed complexes reacted as DFT relaxed it, by this step or another, so there may be a way with no barrier, or a deeper well before the saddle."]}, "run_times": ["search for the lowest product with the learned potential PET-MAD and D3(BJ), 2 runs (143 to 150 atoms): 749 to 838 s each on 16 vCPUs (AMD EPYC, Intel Xeon).", "first guesses at the step's saddles with the learned potential PET-MAD and D3(BJ), 2 runs (143 to 150 atoms): 577 to 724 s each on 16 vCPUs (AMD EPYC).", "relaxations with a learned potential, and not DFT, 3 runs (133 to 143 atoms): 27 to 44 s each on one shared H100.", "checks of the proposed structures with the learned potential PET-MAD and D3(BJ), 3 runs (143 to 150 atoms): 107 to 521 s each on 8 vCPUs (AMD EPYC, Intel Xeon).", "r²SCAN+rVV10 relaxation in our DFT code, with the learned potential PET-MAD choosing the steps, 15 runs (112 to 143 atoms): 32 to 212 s each on 16 vCPUs (AMD EPYC, Intel Xeon).", "r²SCAN+rVV10 single point in our DFT code, with a search for lower electronic states, 18 runs (112 to 143 atoms): 43 to 115 s each on 16 vCPUs (AMD EPYC, Intel Xeon).", "r²SCAN+rVV10 relaxation of a molecule in our DFT code, with the learned potential PET-MAD choosing the steps (38 atoms): 38 s on 16 vCPUs (AMD EPYC).", "r²SCAN+rVV10 single point of a molecule in our DFT code, with a search for lower electronic states (38 atoms): 39 s on 16 vCPUs (AMD EPYC).", "search for the step's paths with the learned potential PET-MAD and D3(BJ) (143 atoms): 5,311 s on 16 vCPUs (Intel Xeon).", "searches for saddles and their ends with a learned potential, and not DFT, 3 runs (143 atoms): 30 to 305 s each on one shared H100.", "turning groups about their bonds, with no energies: 2 s on 4 vCPUs (AMD EPYC).", "r²SCAN+rVV10 relaxation of a molecule in our DFT code, with the learned potential PET-MAD choosing the steps, 3 runs (3 to 10 atoms): 12 to 27 s each on 8 vCPUs (AMD EPYC).", "r²SCAN+rVV10 single point of a molecule in our DFT code, with a search for lower electronic states, 3 runs (3 to 10 atoms): 15 to 28 s each on 8 vCPUs (AMD EPYC).", "r²SCAN+rVV10 search for saddles and their ends in our DFT code, with the learned potential PET-MAD choosing the steps (143 atoms): 1,290 s on 16 vCPUs (Intel Xeon).", "rev-vdW-DF2 single point of a molecule in our DFT code, with a search for lower electronic states, 2 runs (3 to 10 atoms): 11 to 21 s each on 8 vCPUs (AMD EPYC).", "RPBE single point of a molecule in our DFT code, with a search for lower electronic states, 2 runs (3 to 10 atoms): 6 to 13 s each on 8 vCPUs (AMD EPYC).", "HSE06-D3(BJ) single point of a molecule in our DFT code, with a search for lower electronic states, 2 runs (3 to 10 atoms): 12 to 28 s each on 8 vCPUs (AMD EPYC).", "ωB97M-V single point of a molecule in our DFT code, with a search for lower electronic states, 2 runs (3 to 10 atoms): 34 to 65 s each on 8 vCPUs (AMD EPYC).", "rev-vdW-DF2 single point in our DFT code, with a search for lower electronic states (140 atoms): 73 s on 16 vCPUs (Intel Xeon).", "RPBE single point in our DFT code, with a search for lower electronic states (140 atoms): 40 s on 16 vCPUs (AMD EPYC).", "HSE06-D3(BJ) single point in our DFT code, with a search for lower electronic states (140 atoms): 14 s on one H200.", "ωB97M-V single point in our DFT code, with a search for lower electronic states (140 atoms): 26 s on one H200.", "rev-vdW-DF2 single points on 4 structures in our DFT code, with a search for lower electronic states (143 atoms): 230 s on 16 vCPUs (AMD EPYC).", "RPBE single points on 4 structures in our DFT code, with a search for lower electronic states (143 atoms): 176 s on 16 vCPUs (AMD EPYC).", "HSE06-D3(BJ) single points on 4 structures in our DFT code, with a search for lower electronic states (143 atoms): 57 s on one H200.", "ωB97M-V single points on 4 structures in our DFT code, with a search for lower electronic states (143 atoms): 105 s on one H200.", "r²SCAN+rVV10 force constants by finite differences in our DFT code, 5 runs (133 to 143 atoms): 475 to 1,288 s each on 16 vCPUs (AMD EPYC, Intel Xeon).", "r²SCAN+rVV10 force constants by finite differences in our DFT code, 2 runs (3 to 10 atoms): 35 to 227 s each on 8 vCPUs (AMD EPYC)."]}